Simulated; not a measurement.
{"formula": "Sc2TeO6", "space_group": "P4_2/mnm", "property": "point defect", "of": {"defect": "Sc on Te's site"}, "method": {"name": "HSE06 supercell at one k-point, with the atoms held where r²SCAN left them after a search in PBEsol, and corrected for its size", "program": "VASP 6.6.1, with our DFT code for the band gap and the permittivities, and pydefect 0.10.1 for the correction", "known_error": "This sort of defect wasn't checked systematically, but donors' levels deeper than 0.1 eV were 0.3 eV from measured ones on average, and anion vacancies' 0.5 eV; it binds localised holes less deeply than our study in r²SCAN, by up to 2 eV in the widest gaps."}, "notes": ["Charges from +1 to −3 were calculated, in a supercell of 72 atoms whose images lie 9.5 Å apart. There, at one mean-value k-point, away from Γ, VASP relaxed 16 defect structures with PBEsol, and then, with r²SCAN, the best at each charge that the defect held. A relaxation stops, often at its first step in the second functional, once it is predicted to gain under 4 meV more in the first or 8 meV in the second, and that gain is counted. One that runs out of steps may have up to 50 meV left. The size correction (after Kumagai and Oba) uses a static permittivity of 14.7 to 15.6 by axis.", "Where Sc has a partly filled d or f shell, its levels are less sure, since its structures and spins come from semilocal functionals, and a hybrid too can misplace such a shell.", "Only the nearest neighbours are listed, so longer bonds may be left out.", "The remaining notes are on the crystal's structure and ground state.", "The gap in r²SCAN is typically 20 to 30% too narrow, by our tests."], "caution": "Some of these results are doubtful; see the notes after them.", "structure": {"cell": {"a": 4.739, "c": 9.46}, "sites": [["Sc", "4e", 0, 0, 0.3351], ["Te", "2a", 0, 0, 0], ["O", "4f", 0.2889, 0.2889, 0], ["O", "8j", 0.3117, 0.3117, 0.3463]], "relaxed_in": "r²SCAN", "starting_structure": "a calculated one from the Alexandria database"}, "values": {"host_band_gap_eV": 4.35, "stable_charges": null, "transition_levels": [{"charges": "0/-2", "above_valence_band_eV": null, "below_conduction_band_eV": null}, {"charges": "-2/-3", "above_valence_band_eV": 1.28, "below_conduction_band_eV": 3.07}]}, "ground_state": {"method": "r²SCAN", "program": "our DFT code", "energy_above_hull_meV_per_atom": 11, "magnetic_order": "none"}, "notes_on_the_results": {"notes": ["VASP then ran HSE06 on five of the defect's structures and on the perfect cell, with the atoms held. Those are the states that were stable in r²SCAN or might become so, with any other spin that lay lowest in PBEsol but that neither of the two could hold, and the hybrid hasn't tested any other charge. The valence-band top is the perfect cell's highest level, moved by r²SCAN's step from its k-point to the true top, and the gap of 4.3 eV is HSE06's by our DFT code. These values leave out spin–orbit coupling, which hardly changes the ground state's gap.", "The study in r²SCAN has these doubts. The closed shell at a charge of −1 came out unstable beside a stable open one, from whose structure it wasn't started. So a lower form or spin of it may have been missed, and its energy and levels aren't settled. By this method a hole also traps itself in the perfect crystal, by 0.31 eV, so no more than the rest of its depth binds it to the defect. The hybrid ran only on its structures, so a level beside a charge of −1 isn't settled here either.", "As the Fermi level rises through the gap, the defect's charge seems to go from 0 to −2, then −3. (0/−2) isn't settled, and came out 0.71 eV above the valence-band top and 3.63 eV below the conduction-band bottom. It takes more than one electron at once (negative U), and there the charge −1 lies 0.18 eV higher. (−2/−3) lies 1.28 eV above the valence-band top and 3.07 eV below the conduction-band bottom. No positive state was found to be stable in the gap.", "Counting from the valence-band top, the study from r²SCAN's energies, in the same gap, has (0/−2) unsettled at 0.61 eV; (−2/−3) at 1.39 eV. That study's energy at a charge of −2 isn't plain r²SCAN's, whose self-interaction tends to spread a carrier. The trapped hole's energy is taken from its orbital, as calculated in the same structure without that carrier. Not all of that study's levels are settled.", "At a charge of −3, it has 6 O at 2.09 Å, where Te had 6 O at 1.93 Å. At a charge of −2, with one unpaired electron and 77% of the atoms' spin on one O, it has 6 O at 2.01 to 2.19 Å, where Te had 6 O at 1.93 Å. At a charge of 0, with one unpaired electron and 66% of the atoms' spin on two O, it has 6 O at 1.94 to 2.12 Å, where Te had 6 O at 1.93 Å, and lies 0.4 Å off the site, and two O have formed a bond of 1.44 Å.", "At a charge of 0, HSE06 leaves a force of 2.0 eV/Å, net of any in the perfect cell, on an atom, so that state might gain up to some tenths of an eV by relaxing. With self-interaction taken out, the study in r²SCAN traps a hole 1.39 eV from the valence-band top, at a charge of −2. Methods can differ by half an eV or more on such a carrier, even on one structure.", "HSE06 often makes so wide a gap too narrow, by a few tenths of an eV or, in the widest, by over 2 eV, so levels may lie further from one edge or both than is given, and one just inside the true gap may be missed.", "The remaining notes are on the crystal's structure and ground state.", "The crystal lies 11 meV per atom above another structure of this formula, one from the Materials Project in space group P321."]}, "run_times": {"this_property": ["Our DFT code, r²SCAN single point (18 atoms, 75 k-points): 12 s on 4 vCPUs (Intel Xeon).", "Our DFT code, HSE06 single point with band energies (18 atoms, 32 k-points, bands at 1 k-point): 21 s on 16 vCPUs (AMD EPYC).", "Our DFT code, r²SCAN single point with band energies (18 atoms, 108 k-points, bands at 4 k-points): 21 s on 4 vCPUs (Intel Xeon).", "Our DFT code, r²SCAN DFPT Γ-point phonons, permittivity and Born charges with their ground state (18 atoms, 75 k-points, further k-points of its own for the field's response): 21 s on 16 vCPUs (AMD EPYC).", "pydefect, finite-size charge corrections, 26 runs: 1 to 4 s each on 4 vCPUs, summing to 66 s.", "Its runs, timed or not, include those on the perfect crystal, and the semilocal search for the defect's structures."]}}